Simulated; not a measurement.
{"formula": "Cs2ReClF5", "space_group": "I4mm", "property": "refractive index and optical absorption", "method": {"name": "r²SCAN by independent particles, moved to HSE06's gap, without excitons, local fields, phonons or spin–orbit coupling", "program": "dft", "known_error": "We have no test on magnets, and in our tests on 54 other crystals with direct gaps over 1.2 eV, it missed the refractive index measured below the gap by 3% on average."}, "notes": ["In a magnet one shift for all transitions is crude, and those within an ion's own shell, which colour many such crystals, are missing. If p, d or f levels of Re form a band edge, spin–orbit coupling mixes them, which can brighten a weak or forbidden transition, though not one that parity forbids.", "Spin–orbit coupling, which is left out, may change the gap and this spectrum.", "The onsets share the error of HSE06's gap. In our one test on a magnet of a 4d or 5d metal HSE06's gap was about 2 eV wider than the measured one, and in 44 magnetic insulators of 3d metals it missed by 0.7 eV on average.", "The remaining notes are on the crystal's structure and ground state.", "With spin–orbit coupling a gap in r²SCAN is usually too narrow, so it needn't be nearer the real one than the gap without.", "The magnetic orders were compared without spin–orbit coupling, which is strong on Re, and can change which is lowest.", "r²SCAN can choose the wrong magnetic order, or give one to a crystal that really has none."], "caution": "The crystal's structure or ground state is in some doubt; see the notes after the results.", "values": {"refractive_index_at_long_wavelengths": 1.56, "electronic_permittivity": 2.44, "refractive_index_at_589_nm": 1.58, "refractive_index_at_589_nm_by_polarisation": {"across c": 1.56, "along c": 1.61}, "birefringence_at_long_wavelengths": 0.052, "birefringence_at_589_nm": 0.057, "abbe_number": 59, "onset_of_direct_absorption_at_1_per_μm_eV": 4.04, "onset_above_band_gap_eV": 0.14, "onset_of_direct_absorption_at_10_per_μm_eV": 6.53, "direct_absorption_at_589_nm_per_μm": 0, "efficiency_of_an_ideal_solar_cell_0.5_μm_thick_by_direct_absorption_percent": 0.0}, "structure": {"cell": {"a": 6.872, "c": 8.625}, "sites": [["Cs", "4b", 0, 0.5, 0], ["Re", "2a", 0, 0, 0.2428], ["Cl", "2a", 0, 0, 0.9689], ["F", "2a", 0, 0, 0.4688], ["F", "8c", 0.202, 0.202, 0.2479]], "relaxed_in": "r²SCAN", "starting_structure": "a calculated one from the Alexandria database"}, "ground_state": {"method": "r²SCAN", "program": "dft", "energy_above_hull_meV_per_atom": 25, "magnetic_order": "antiferromagnetic"}, "notes_on_the_results": {"notes": ["Every transition is moved up by 1.44 eV, which makes the least direct gap 3.92 eV, as in HSE06. That is also its band gap, to within 0.02 eV.", "The transition across r²SCAN's least direct gap is forbidden or nearly so: its Kane energy 2|p|²/m is under 0.01 eV. No transition at that point up to 3.0 eV higher has a mean Kane energy of 1 eV.", "The polarisations' onsets lie close together: their spread, from where one reaches 1 per μm to where all do, is 0.01 eV.", "Up to 11 eV, the mean ε₂, smoothed by 0.1 eV, has 6 peaks, of which the lowest in energy and the most prominent are 0.94 at 6.7 eV, 1.9 at 8.5 eV, 2.3 at 9.2 eV and 1.8 at 10.0 eV.", "The remaining notes are on the crystal's structure and ground state.", "Without a U, the gap in r²SCAN of a compound with moments on an open d shell can be several times too narrow."]}, "run_times": {"this_property": ["HSE06 single point with band energies (18 atoms, 3×3×3 k-mesh, bands at 5 k-points, spin-polarised): 70 s on 16 vCPUs (Intel Xeon).", "r²SCAN single point with independent-particle optics (18 atoms, 96 k-points, 48-point k-mesh for the optics, 161 bands, k·p interpolation between the k-points, spin-polarised): 63 s on 16 vCPUs (Intel Xeon).", "r²SCAN single point with independent-particle optics (18 atoms, 96 k-points, 1 k-point for the optics, 41 empty bands, spin-polarised): 31 s on 16 vCPUs (Intel Xeon).", "Together these used 44 vCPU-minutes."]}}